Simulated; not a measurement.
{"material": "amorphous Hf₆₁Y₃₁Si₈ oxynitride with 8% N", "family": "amorphous high-κ oxides", "design": {"base": "Hf", "second": "Y", "second_percent": 31, "third": "Si", "third_percent": 8, "fourth": null, "fourth_percent": 0, "nitrogen": 8}, "nominal_atomic_percent": {"Hf": 21.99, "N": 5.12, "O": 58.84, "Si": 2.88, "Y": 11.18}, "method": "One cell of this glass, which learned potentials quenched from the melt and DFT then relaxed. One cell's values scatter about the glass's. Springs kept the hot anions from pairing. So fast a quench leaves more disorder than a real glass has, and the composition may really crystallise or unmix. VASP then calculated the cells in r²SCAN+rVV10 at one k-point, without spin. A cell counts as relaxed if no force is over 0.15 eV/Å. A learned potential proposes how the ions follow a strain or a field, and directions in which it slides are pinned. That can leave one cell's modulus a fifth too high. The moduli are Voigt's averages, an upper bound. Neighbours are counted within 1.32 times the cation's usual distance to its three nearest anions, and their means are over the cations. The mean bond length averages each kind of bond's median. The formation energy is from the elements' crystals and molecules, whose runs had their own cutoff and k-meshes, with no correction. The electrons' responses are plain r²SCAN's. The spectrum is of independent electrons on a finer mesh, with the empty bands raised by HSE06's shift. Tauc's line is fitted where α is 30,000 to 200,000 per cm, and no gap is given where it ends well below the cells' lowest transitions. The index is at 633 nm, from ε∞ in a finite field, with that spectrum's dispersion.", "check_against_measurements": {"summary": "Against measurements on dense films and bulk glasses of oxides and oxynitrides, this method's mean error, and its root-mean-square error in a change, were: density 1% low and 5% (45 cases); Young's modulus 18% low and 21% (29 cases); index 1% high and 3% (34 cases); dielectric constant κ 3% low and 37% (76 cases); Tauc gap 13% low and 23% (31 cases, and 1 with no value). Over amorphous materials of all sorts, they were 1% high and 2% for 50 bond lengths, and 1% high and 13% for 53 coordination numbers. No formation energy or thermal conductivity was compared.", "properties": {"density": {"bar": "met", "least_change_taken_as_resolved": "12%"}, "Young's modulus": {"bar": "missed, with an error in a change of 21% (23% among films), against a bar of 11% and 64% for predicting no change", "least_change_taken_as_resolved": "26%"}, "refractive index": {"bar": "missed, with an error in a change of 4.1% among films, against a bar of 3.5% and 19% for predicting no change", "least_change_taken_as_resolved": "7%"}, "dielectric constant κ": {"bar": "missed, with an error in a change of 37% (45% among films), against a bar of 15% and 90% for predicting no change", "least_change_taken_as_resolved": "57%"}, "Tauc gap": {"bar": "missed, with an error in a change of 23%, against a bar of 9% and 39% for predicting no change", "least_change_taken_as_resolved": "26%"}, "mean bond length": {"bar": "missed, with an error in a change of 2.7% among films, against a bar of 2% and 22% for predicting no change", "least_change_taken_as_resolved": "4%"}, "mean coordination number": {"bar": "missed, with an error in a change of 13% (15% among films), against a bar of 10% and 69% for predicting no change", "least_change_taken_as_resolved": "17%"}}}, "atoms_in_the_cell": {"Hf": 22, "N": 5, "O": 57, "Si": 2, "Y": 11}, "density_g_per_cm3": 7.495, "mean_coordination": 6.0, "mean_bond_length_angstrom": 2.148, "formation_energy_ev_per_atom": -3.555, "failures": ["It gave no elastic constants. They came out unstable, which this method's noise can cause."], "structure_from_the_learned_potential": {"cubic_cell_side_angstrom": 10.966, "positions_angstrom": {"Hf": [[4.283, 3.082, 7.744], [2.436, 6.103, 0.598], [4.153, 6.076, 4.265], [1.783, 8.622, 5.75], [8.518, 0.159, 3.363], [5.454, 9.556, 4.472], [6.585, 1.329, 5.904], [9.658, 1.949, 0.784], [6.492, 5.043, 6.395], [7.709, 7.485, 3.593], [8.323, 7.071, 9.498], [9.508, 6.108, 6.465], [1.748, 10.768, 10.758], [5.742, 5.875, 1.03], [0.5, 4.374, 9.59], [3.849, 2.954, 4.493], [0.421, 7.617, 8.894], [3.863, 0.619, 2.321], [0.562, 0.489, 4.302], [9.569, 3.296, 4.196], [3.375, 0.328, 6.036], [4.61, 0.499, 9.486]], "N": [[7.33, 9.442, 3.149], [7.83, 1.84, 4.358], [4.95, 0.91, 4.618], [9.118, 0.071, 7.99], [3.753, 9.367, 5.681]], "O": [[2.914, 2.41, 6.317], [3.374, 1.151, 0.262], [4.916, 2.494, 9.58], [4.756, 8.007, 9.121], [2.45, 7.236, 4.369], [5.469, 3.208, 6.069], [5.647, 7.859, 0.693], [2.762, 4.297, 8.143], [1.801, 4.194, 0.266], [2.498, 1.137, 4.076], [7.2, 5.908, 2.384], [8.409, 1.919, 10.07], [1.958, 7.701, 7.564], [1.172, 6.91, 1.847], [8.583, 0.327, 1.32], [10.345, 1.383, 2.868], [10.927, 2.218, 5.335], [10.614, 4.825, 5.339], [2.034, 10.589, 1.741], [5.798, 0.9, 1.735], [2.652, 4.564, 4.729], [3.913, 2.708, 2.481], [5.902, 3.826, 0.742], [10.903, 5.451, 7.903], [5.605, 7.508, 4.101], [4.682, 9.997, 10.852], [9.537, 7.814, 7.949], [0.66, 9.446, 9.625], [7.888, 5.664, 7.815], [5.575, 4.604, 8.202], [7.264, 2.105, 7.806], [4.352, 9.687, 2.789], [7.405, 5.661, 10.649], [10.547, 4.408, 2.84], [4.205, 5.566, 10.549], [0.278, 1.073, 10.689], [8.051, 7.368, 5.584], [10.069, 6.596, 10.32], [8.164, 4.598, 5.308], [2.991, 8.157, 0.255], [4.785, 6.096, 6.235], [10.87, 7.509, 5.671], [1.3, 10.735, 6.312], [6.651, 0.147, 9.495], [2.639, 0.24, 8.93], [8.486, 3.213, 1.964], [4.763, 0.932, 7.449], [9.999, 3.845, 10.794], [3.916, 6.057, 2.145], [9.75, 10.464, 4.776], [6.875, 10.298, 5.885], [1.671, 6.254, 9.704], [7.923, 8.672, 10.38], [1.136, 9.51, 3.997], [0.499, 2.79, 8.385], [5.291, 4.398, 3.946], [9.517, 7.021, 2.919]], "Si": [[4.503, 8.402, 10.634], [7.944, 0.926, 8.801]], "Y": [[3.702, 6.342, 8.294], [8.831, 9.426, 6.461], [2.452, 8.611, 2.519], [6.45, 2.792, 2.64], [3.78, 3.277, 0.359], [1.168, 3.809, 6.494], [0.255, 0.639, 8.219], [9.24, 5.388, 1.362], [7.007, 3.687, 9.687], [6.866, 9.984, 0.767], [0.409, 6.247, 3.794]]}}, "structure_relaxed_by_dft": {"cubic_cell_side_angstrom": 10.96, "positions_angstrom": {"Hf": [[4.303, 3.086, 7.746], [2.441, 6.096, 0.599], [4.139, 6.061, 4.263], [1.774, 8.624, 5.742], [8.516, 0.146, 3.364], [5.442, 9.554, 4.481], [6.595, 1.335, 5.917], [9.658, 1.951, 0.796], [6.498, 5.062, 6.394], [7.687, 7.453, 3.607], [8.331, 7.077, 9.493], [9.512, 6.093, 6.465], [1.759, 10.772, 10.733], [5.746, 5.877, 1.019], [0.508, 4.377, 9.586], [3.854, 2.938, 4.494], [0.428, 7.61, 8.884], [3.844, 0.622, 2.308], [0.566, 0.485, 4.297], [9.573, 3.284, 4.191], [3.361, 0.331, 6.076], [4.618, 0.509, 9.477]], "N": [[7.331, 9.421, 3.145], [7.829, 1.839, 4.345], [4.942, 0.916, 4.636], [9.096, 0.07, 7.962], [3.749, 9.368, 5.688]], "O": [[2.924, 2.405, 6.326], [3.364, 1.163, 0.244], [4.932, 2.502, 9.58], [4.73, 8.029, 9.101], [2.444, 7.231, 4.368], [5.478, 3.215, 6.067], [5.629, 7.861, 0.685], [2.76, 4.283, 8.166], [1.8, 4.187, 0.261], [2.494, 1.14, 4.07], [7.19, 5.892, 2.387], [8.409, 1.908, 10.073], [1.943, 7.673, 7.537], [1.169, 6.902, 1.845], [8.565, 0.333, 1.329], [10.344, 1.384, 2.862], [10.928, 2.21, 5.34], [10.608, 4.814, 5.334], [2.034, 10.583, 1.724], [5.782, 0.908, 1.718], [2.65, 4.56, 4.746], [3.917, 2.707, 2.478], [5.91, 3.835, 0.734], [10.905, 5.456, 7.895], [5.585, 7.504, 4.099], [4.646, 10.008, 10.856], [9.538, 7.808, 7.941], [0.685, 9.453, 9.577], [7.9, 5.644, 7.833], [5.577, 4.621, 8.203], [7.25, 2.122, 7.821], [4.356, 9.692, 2.787], [7.411, 5.678, 10.654], [10.573, 4.387, 2.832], [4.207, 5.57, 10.541], [0.27, 1.067, 10.685], [7.991, 7.323, 5.612], [10.076, 6.588, 10.31], [8.164, 4.569, 5.316], [2.977, 8.146, 0.253], [4.771, 6.093, 6.23], [10.831, 7.519, 5.666], [1.293, 10.711, 6.307], [6.643, 0.144, 9.498], [2.649, 0.271, 8.883], [8.497, 3.226, 1.976], [4.788, 0.944, 7.446], [9.987, 3.838, 10.779], [3.917, 6.052, 2.143], [9.755, 10.458, 4.78], [6.878, 10.295, 5.869], [1.672, 6.254, 9.7], [7.916, 8.675, 10.38], [1.138, 9.502, 3.981], [0.481, 2.795, 8.377], [5.284, 4.395, 3.946], [9.503, 6.985, 2.954]], "Si": [[4.485, 8.412, 10.622], [7.937, 0.924, 8.803]], "Y": [[3.7, 6.34, 8.285], [8.828, 9.402, 6.444], [2.458, 8.605, 2.514], [6.447, 2.797, 2.632], [3.787, 3.283, 0.355], [1.175, 3.803, 6.492], [0.241, 0.646, 8.209], [9.238, 5.382, 1.365], [7.041, 3.705, 9.67], [6.846, 9.981, 0.78], [0.421, 6.23, 3.79]]}}, "run_times": ["melt and quench on the learned potential PET-MAD-S 1.6 (with VASP's single points, to correct its pressure), 6 runs (97 to 100 atoms): 4,860 to 9,327 s each on 4 vCPUs (AMD EPYC, Intel Xeon).", "r²SCAN+rVV10 relaxation in VASP, 6 runs (97 to 100 atoms): 316 to 984 s each on 16 vCPUs (AMD EPYC, Intel Xeon).", "r²SCAN response to a field in VASP, 4 runs (97 to 100 atoms): 1,032 to 2,131 s each on 16 vCPUs (AMD EPYC, Intel Xeon).", "r²SCAN+rVV10 force constants in VASP, 4 runs (97 to 100 atoms): 682 to 1,213 s each on 16 vCPUs (AMD EPYC, Intel Xeon).", "r²SCAN+rVV10 elastic constants in VASP, 5 runs (97 to 100 atoms): 964 to 1,783 s each on 16 vCPUs (AMD EPYC, Intel Xeon).", "HSE06 levels in VASP, 4 runs (97 to 100 atoms): 280 to 319 s each on 16 vCPUs (AMD EPYC, Intel Xeon).", "r²SCAN optical spectrum in VASP, 4 runs (97 to 100 atoms): 580 to 1,190 s each on 16 vCPUs (AMD EPYC).", "r²SCAN+rVV10 elastic constants in VASP, with no result: 866 s on 16 vCPUs (AMD EPYC)."]}